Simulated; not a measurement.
{"formula": "SrBr2·2H2O", "space_group": "C2/c", "property": "spin–orbit splittings at the band edges", "method": {"name": "r²SCAN with spin–orbit coupling", "program": "dft", "known_error": "In our tests on 11 semiconductors with no atom heavier than tellurium, r²SCAN's split-off energies were typically 5% under the measured ones (in Carrier and Wei, arXiv:cond-mat/0403409), while its gaps are usually too narrow, and its spin splittings have had only one test against measurement (Sakano et al., arXiv:1205.3005)."}, "notes": ["The bands, and so the gap, were made self-consistent with spin–orbit coupling, with no atom moved.", "The crystal has an inversion, which with time reversal keeps every level twofold, so no band's spins are split.", "Coordinates of k are in the reciprocal axes of the conventional cell.", "The remaining notes are on the crystal's structure and ground state.", "The gap in r²SCAN is typically 20 to 30% too narrow, by our tests."], "values": {"r²SCAN_gap_without_the_coupling_eV": 4.89, "r²SCAN_gap_with_the_coupling_eV": 4.76, "valence_top_at": "near k = (0.5, 0, 0)", "conduction_bottom_at": "Γ", "valence_spin_splitting_meV": 0, "valence_spin_splitting_coefficient_α_eV_Å": 0, "conduction_spin_splitting_meV": 0, "conduction_spin_splitting_coefficient_α_eV_Å": 0}, "structure": {"cell": {"a": 9.749, "b": 6.985, "c": 8.125, "beta": 102.15}, "sites": [["Sr", "4e", 0, 0.1045, 0.25], ["O", "8f", 0.0135, 0.2122, 0.9437], ["H", "8f", 0.0702, 0.285, 0.6067], ["H", "8f", 0.0904, 0.2997, 0.9352], ["Br", "8f", 0.2051, 0.4636, 0.3171]], "relaxed_in": "r²SCAN", "starting_structure": "a guess, made by putting other elements into another crystal's structure, and relaxing or resizing it with learned potentials"}, "ground_state": {"method": "r²SCAN", "program": "dft", "energy_above_hull_meV_per_atom": 0, "magnetic_order": "none"}, "notes_on_the_results": {"notes": ["Without the coupling, neither edge is a threefold level that lies clear of the other bands, so no split-off energy is given."]}, "run_times": {"this_property": ["r²SCAN+SOC single point with band energies (18 atoms, 36 k-points, with a search for the band edges over many further k-points): 13 s on 16 vCPUs (Intel Xeon)."]}}